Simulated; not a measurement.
{"formula": "PbNiIn2O6", "space_group": "R3", "property": "magnetic ground state among collinear orders", "method": {"name": "r²SCAN+U (U = 2.4 eV on Ni)", "program": "dft", "known_error": "On oxides and halides with a U in our tests, it told rightly whether a magnet has a net moment or is an antiferromagnet in 158 of 184, missed measured ordered moments by 0.3 μB on average, and gave an order to 10 of 11 that really have none. Its competing phases and elements may have used any of our builds. Put on one zero, their energies agreed within 0.13 meV per atom in nine of ten, but about one magnetic run in fifty ended in another state."}, "notes": ["The moments are spins alone, and a site's is that within a sphere whose radius is about 0.4 of its atom's shortest bond.", "A label such as O1 counts that element's sites, in the structure's order.", "The values with spin–orbit coupling rest on a further run, with no atom moved and the spins started along c. All the others leave it out.", "In our tests on oxides of divalent Mn or Ni, the gap in r²SCAN with a U was mostly too narrow, by up to 1.8 eV."], "caution": "Some of these results are doubtful; see the notes after them.", "structure": {"cell": {"a": 5.456, "c": 14.444}, "sites": [["Pb", "3a", 0, 0, 0], ["Ni", "3a", 0, 0, 0.495], ["In", "3a", 0, 0, 0.2824], ["In", "3a", 0, 0, 0.7879], ["O", "9b", 0.0374, 0.6796, 0.5594], ["O", "9b", 0.0433, 0.3757, 0.0618]], "relaxed_in": "r²SCAN+U (U = 2.4 eV on Ni)", "starting_structure": "a calculated one from the Alexandria database"}, "values": {"magnetic_order": "antiferromagnetic", "kind_of_order_is_decided_in_this_method": true, "net_moment_μB_per_formula_unit": 0.0, "site_moments_μB": {"Ni": [1.71, -1.71], "O1": [0.03, -0.03]}, "with_spin_orbit": {"sizes_of_spin_moments_μB": {"Ni": 1.7}}, "without_it_on_the_same_k_points": {"sizes_of_spin_moments_μB": {"Ni": 1.71}}, "list_of_orders": [{"order": "the ground state's order (spins opposed in none of the Ni–Ni pairs at 5.46 Å and all at 5.75 Å)", "energy_meV_per_magnetic_atom": -2.4}, {"order": "spins opposed in 2/3 of the Ni–Ni pairs at 5.46 Å and 2/3 at 5.75 Å", "energy_meV_per_magnetic_atom": -2.1}, {"order": "spins opposed in 2/3 of the Ni–Ni pairs at 5.46 Å and 1/3 at 5.75 Å", "energy_meV_per_magnetic_atom": -0.9}, {"order": "parallel spins", "energy_meV_per_magnetic_atom": 0}]}, "ground_state": {"method": "r²SCAN+U", "program": "dft", "energy_above_hull_meV_per_atom": 41}, "notes_on_the_results": {"notes": ["By their coarse meshes of k-points, the list's energies can be several meV off.", "Spins are parallel out to 5.46 Å, and opposed in all of the Ni–Ni pairs at 5.75 Å and in all at 7.93 Å. The spins form alternating (001) layers, 4.8 Å apart.", "This is the lowest state found from five collinear starts. The list's distances and energies, per Ni, are from rougher runs with fewer k-points, on the structure relaxed from parallel spins. With the full k-points, and relaxed only where that promised a gain, this state lies 2.4 meV per Ni below parallel spins. Relaxing this order promised next to no gain, so its structure is the one to which the parallel start relaxed. The list leaves out the state without moments, which lies at +2317."]}}